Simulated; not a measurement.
{"formula": "NaSc(SeO3)2", "space_group": "Pnma", "property": "an insulator's quasiparticle gap, as photoemission measures it", "method": {"name": "G₀W₀, starting from the crystal as relaxed in r²SCAN", "program": "dft", "settings": {"start": "PBE"}, "as_run": ["G₀W₀ from PBE, by the DFT code, on the structure that r²SCAN relaxed in the DFT code, with the screening's full dependence on frequency and without spin–orbit coupling or phonons."], "by_quantity": ["band gap, least direct gap: G₀W₀ from PBE"], "in_general": "One step of many-body perturbation theory corrects a starting functional's band edges for screened exchange and correlation. Excitons, phonons and spin–orbit coupling, which usually lower absorption edges, are left out. Started from r²SCAN it averaged 0.1 eV above 24 simple solids' measured gaps, and started from HSE06 0.3, scattering by 0.2. From r²SCAN, shallow filled d levels left gaps too narrow, by 1.4 eV in CuCl and 0.5 in ZnO, probably partly because our basis is incomplete. The DFT code calculates the quasiparticle levels. Our own scripts extrapolate them in plane waves and k-points, interpolate the corrections onto the crystal's denser bands, and for heavy atoms may estimate spin–orbit coupling from its effect in r²SCAN.", "caveats": ["One step of GW depends on its start. From PBE it usually leaves gaps too narrow, most with shallow filled d levels, or where it more than doubles PBE's gap."]}, "notes": ["G₀W₀ from PBE, by the DFT code, on the structure that r²SCAN relaxed in the DFT code, with the screening's full dependence on frequency and without spin–orbit coupling or phonons."], "structure": {"cell": {"a": 12.793, "b": 5.497, "c": 8.149}, "sites": [["Na", "4c", 0.1073, 0.25, 0.0129], ["Sc", "4c", 0.4008, 0.25, 0.2008], ["Se", "4c", 0.2081, 0.25, 0.4952], ["Se", "4c", 0.4293, 0.25, 0.7826], ["O", "4c", 0.336, 0.25, 0.4383], ["O", "4c", 0.476, 0.25, 0.9766], ["O", "8d", 0.0037, 0.5131, 0.1974], ["O", "8d", 0.2102, 0.0079, 0.625]], "relaxed_in": "r²SCAN", "starting_structure": "a measured one from the Crystallography Open Database"}, "values": {"band_gap_by_G₀W₀_from_PBE_in_eV": 6.36, "least_direct_gap_by_G₀W₀_from_PBE_in_eV": 6.36, "excess_of_the_least_direct_gap_over_the_band_gap_by_G₀W₀_from_PBE_in_eV": 0}, "notes_on_the_results": {"notes": ["Band gap by G₀W₀: 6.36 eV, direct, at Γ. Other k-points, in another valley or along a flat band, lie so near an edge in energy that whether the gap is direct is too close to tell. Taken at face value, the conduction band is 0.02 eV higher at a point near k = (0.5, 0.08, 0.17) than at Γ. In r²SCAN the conduction-band bottom is at the zone-boundary point k = (0, 0, 0.5), where G₀W₀'s band is too near its own bottom to tell which is lower. Here k is in the reciprocal axes of the conventional cell.", "In PBE, G₀W₀'s two edge states lie 4.10 eV apart. That is 0.19 eV more than PBE's gap, so they aren't both PBE's own band edges. With bare exact exchange in place of PBE's exchange and correlation they would lie 12.8 eV apart, so screening takes back 6.5 eV. The quasiparticles' weights Z are 0.77 at the top and 0.80 at the bottom.", "Convergence: 8 k-points, with the screening and the empty bands cut off at 100 eV, give an unconverged 6.01 eV. Extrapolating the mesh, from 4 and 8 points, changes that by 0.00 eV. Extrapolating the basis, by runs with harder PAW files and cutoffs of up to 260 eV on a coarser mesh, and by a remainder that is fitted to higher cutoffs in small cells, changes it by +0.35 eV. The numerical error is about ±0.07 eV, mostly from the basis.", "Spin–orbit coupling changes r²SCAN's gap by under 0.02 eV."], "on_the_method": {"caveats": ["The numerical error is about ±0.07 eV, mostly from the basis."], "uncertainty_of_the_calculation": {"band gap": "0.07 eV"}}}, "run_times": {"this_calculation": ["G₀W₀@PBE quasiparticle energies with their ground state, 4 runs (40 atoms): from 3.1 min (2 k-points, 1,576 bands, 105 eV screening cutoff) to 11 min (2 k-points, 2,934 bands, 165 eV screening cutoff) on 16 vCPUs (AMD EPYC), summing to 28 min.", "G₀W₀@PBE quasiparticle energies with their ground state (40 atoms, 2 k-points, 1,477 bands, 100 eV screening cutoff): 7.2 min on 4 vCPUs (AMD EPYC).", "G₀W₀@PBE quasiparticle energies with their ground state (40 atoms, 2 k-points, 5,631 bands, 260 eV screening cutoff): 23 min on 60 vCPUs (AMD EPYC).", "r²SCAN single point with band energies (40 atoms, 24 k-points, bands at 1 k-point): 14 s on 4 vCPUs (AMD EPYC).", "r²SCAN+SOC single point with band energies (40 atoms, 24 k-points, with a search for the band edges over many further k-points): 50 s on 16 vCPUs (AMD EPYC).", "Together these used 32 vCPU-hours."]}}